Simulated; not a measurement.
{"formula": "Mn3F8", "space_group": "Cc", "property": "relaxed structure and formation energy", "method": {"name": "r²SCAN+U+rVV10 (U = 1.7 eV on Mn)", "program": "dft", "known_error": "On oxides and halides with a U in our tests, it missed measured formation enthalpies by 0.03 eV per atom and volumes by 2% on average; but in 131 F-rich crystals, r²SCAN+rVV10, mostly without a U, made every volume smaller than the measured one, by 6% on average. Its competing phases and elements may have used any of our builds. Put on one zero, their energies agreed within 0.13 meV per atom in nine of ten, but about one magnetic run in fifty ended in another state."}, "notes": ["The hull is built from a list of measured and predicted phases of these elements, in the same method. Most of those were relaxed by a learned potential and then loosely by DFT, which in a few left the potential's cell as it was.", "The energies of the metals with a U, and of O₂, F₂ and Cl₂, each have a shift that is fitted to measured formation enthalpies.", "In our tests on fluorides of Cr and Co, the method favoured the metal's higher valence by about 0.2 eV per metal atom, which bears on the energy above the hull.", "A label such as Mn1 counts that element's sites, in the structure's order.", "The formation energy is relative to Mn's fitted energy and F₂'s fitted energy.", "In our tests on five chlorides and bromides, the gap in r²SCAN with a U was up to 1.5 eV too narrow. We have tested no fluoride, whose gap may be several eV too narrow.", "r²SCAN+U+rVV10 can choose the wrong magnetic order, or give one to a crystal that really has none."], "caution": "Some of these results are doubtful; see the notes after them.", "structure": {"cell": {"a": 6.592, "b": 10.834, "c": 8.061, "beta": 91.15}, "sites": [["Mn", "4a", -0.0022, 0.0845, -0.0075], ["Mn", "4a", 0, 0.4172, 0.5], ["Mn", "4a", 0.2506, 0.1679, 0.5139], ["F", "4a", 0.0275, 0.0547, 0.6244], ["F", "4a", 0.0441, 0.2405, 0.3965], ["F", "4a", 0.229, 0.1535, 0.0864], ["F", "4a", 0.2593, -0.0247, 0.8769], ["F", "4a", 0.2551, 0.318, 0.6377], ["F", "4a", 0.2643, 0.4836, 0.3987], ["F", "4a", 0.4611, 0.2711, 0.374], ["F", "4a", 0.4563, 0.09, 0.6315]], "relaxed_in": "r²SCAN+U+rVV10 (U = 1.7 eV on Mn)", "before_relaxation": {"source": "a calculated one from the Materials Project", "space_group": "Cc", "cell": {"a": 6.442, "b": 11.238, "c": 9.284, "beta": 90.69}, "sites": [["Mn", "4a", 0, 0.0834, 0], ["Mn", "4a", 0.0007, 0.4163, 0.4989], ["Mn", "4a", 0.2505, 0.1667, 0.4996], ["F", "4a", 0.041, 0.077, 0.598], ["F", "4a", 0.0412, 0.2485, 0.3998], ["F", "4a", 0.2242, 0.1469, 0.1012], ["F", "4a", 0.2417, 0.0061, 0.8809], ["F", "4a", 0.2592, 0.3397, 0.6193], ["F", "4a", 0.277, 0.4799, 0.3974], ["F", "4a", 0.4591, 0.2567, 0.4005], ["F", "4a", 0.4602, 0.0846, 0.5998]]}}, "values": {"formation_energy_eV_per_atom": -2.718, "energy_above_hull_meV_per_atom": 99, "band_gap_eV": 1.51, "gap_is_direct": false, "least_direct_gap_eV": 1.57, "density_g_per_cm3": 3.66, "volume_Å3_per_atom": 13.08, "magnetic_order": "ferromagnetic", "kind_of_order_is_decided_in_this_method": false, "net_moment_μB_per_formula_unit": 13.0, "dimensions_of_bonding": 2, "is_polar": true, "nearest_neighbours_Å": {"Mn–F": 1.82}, "neighbours": {"Mn1": "6 F (4 at 1.85, 1 at 2.26 and 1 at 2.30 Å)", "Mn2": "6 F at 2.07 to 2.27 Å", "Mn3": "6 F at 1.82 to 2.12 Å [MnF₆ octahedron, uneven bonds, angles 79 to 106°]", "F1, F2, F3, F7 and F8": "2 Mn (1 at 1.82 to 1.85 and 1 at 2.08 to 2.17 Å) (104 to 115° apart)", "F4 and F5": "3 Mn (1 at 1.91 and 2 at 2.19 to 2.30 Å)", "F6": "2 Mn at 1.85 and 2.07 Å (114° apart)"}, "shortest_distances_of_other_pairs_Å": {"Mn–Mn": 3.15}, "lowest_mixture_of_other_formulas": [{"formula": "MnF3", "space_group": "C2/c", "share_of_atoms": 0.727, "formation_energy_eV_per_atom": -2.769, "structure_is_from": "the Materials Project"}, {"formula": "MnF2", "space_group": "Pbcn", "share_of_atoms": 0.273, "formation_energy_eV_per_atom": -2.944, "structure_is_from": "the Materials Project"}], "energy_above_that_mixture_meV_per_atom": 99}, "notes_on_the_results": {"notes": ["DFT reaches this structure both by itself and after a learned potential has taken the relaxation's first steps. No distortion of lower symmetry was looked for, except any that an order of spins or orbitals brings, so the crystal may be unstable against one.", "Through its 6 F, each Mn shares edges with 4 Mn.", "The strongest bonds, judged by their lengths, form layers, and the shortest contact between those is F–F at 2.66 Å.", "The MnF₂ in the mixture lies 3 meV per atom below its usual form, which is in space group P4_2/mnm (COD 9007535).", "No other structure of this formula was found to lie lower.", "The magnetic order is undecided, since the lowest states are too close to rank with confidence.", "Occupations of the d shells' natural orbitals, out of 1 for each spin, with U = 1.7 eV on Mn: Mn1, majority 1.00 × 2, 0.99, 0.98, 0.39 and minority 0.22, 0.10, 0.09, 0.06 × 2; Mn2, majority 1.00 × 2, 0.99 × 2, 0.98 and minority 0.08, 0.06, 0.03, 0.02 × 2; Mn3, majority 1.00, 0.99 × 3, 0.37 and minority 0.22, 0.12, 0.08, 0.07, 0.05.", "The electrons with a U may settle in several states, and this is the lowest that a search found in this cell.", "The band gap is indirect, from Γ to the zone-boundary point k = (0.5, 0.5, −0.5). Both edges of the gap belong to the majority spin. The least direct gap within one spin lies at the zone-boundary point k = (0, 1, 0). Here k is in the reciprocal axes of the conventional cell."]}, "run_times": {"relaxation_and_ground_state": ["The learned potential PET-OMat, first guess at the structure, which DFT may not use (22 atoms): 10 s on 4 vCPUs (Intel Xeon).", "r²SCAN+U+rVV10 single point, 43 runs (spin-polarised): from 9 s (22 atoms, 3×3×3 k-mesh, light settings) to 33 s (22 atoms, 81 k-points, light settings) on 16 vCPUs (AMD EPYC), summing to 12 min.", "r²SCAN+U+rVV10 search for the lowest filling of the orbitals, 3 runs (22 atoms, 12 k-points, spin-polarised, light settings): 30 to 57 s each on 4 vCPUs (AMD EPYC), summing to 2.4 min.", "r²SCAN+U+rVV10 relaxation, 9 runs (22 atoms, spin-polarised): from 16 s (45 k-points, 2 steps) to 94 s (45 k-points, 19 steps) on 16 vCPUs (AMD EPYC), summing to 7.5 min.", "r²SCAN+U+rVV10 single point with band energies, 2 runs (22 atoms, 144 k-points, spin-polarised): 30 s (bands at 17 k-points) and 47 s (bands at 77 k-points) on 16 vCPUs (AMD EPYC).", "Together these used 5.7 vCPU-hours."]}}